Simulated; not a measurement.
{"formula": "BaTb2S4", "space_group": "Pnma", "property": "band gap under pressure", "method": {"name": "r²SCAN+rVV10, from cells of slightly less and more volume with the shape and atoms relaxed, at 0 K", "program": "our DFT code", "known_error": "In our tests of r²SCAN on nine mostly stiff crystals without moments, the gap's dE/d ln V was on average 1.0 eV from the measured one and its dE/dP 7 meV per GPa, though a soft crystal's error per GPa can be many times that; none of those tests used our PAW files with 4f in the core."}, "notes": ["With 4f held in the core, the band edges are those of the other electrons, and the real crystal may have a 4f level between them.", "The remaining notes are on the crystal's structure and ground state.", "Tb is calculated as trivalent, with its 4f electrons held in the core, so their moment and levels are left out. Its PAW file is pslibrary's, regenerated with an added f projector that was set by agreement with VASP.", "The gap in r²SCAN+rVV10 is usually too narrow, but the 4f levels that are left out, above all Pr's and Tb's, can really lie inside a wide gap, and make the real one narrower still."], "structure": {"cell": {"a": 12.22, "b": 4.044, "c": 14.525}, "sites": [["Ba", "4c", 0.2432, 0.25, 0.1614], ["Tb", "4c", 0.0697, 0.25, 0.392], ["Tb", "4c", 0.0781, 0.25, 0.8979], ["S", "4c", 0.0808, 0.25, 0.5781], ["S", "4c", 0.2916, 0.25, 0.8345], ["S", "4c", 0.3737, 0.25, 0.5229], ["S", "4c", 0.4791, 0.25, 0.2827]], "relaxed_in": "r²SCAN+rVV10", "starting_structure": "a calculated one from the Materials Project"}, "values": {"gap_slope_with_pressure_meV_per_GPa": -42.3, "gap_slope_with_log_volume_eV": 2.72, "least_direct_gap_slope_with_log_volume_eV": 2.72, "hydrostatic_bulk_modulus_GPa": 64.1}, "ground_state": {"method": "r²SCAN+rVV10", "program": "our DFT code", "energy_above_hull_meV_per_atom": 0, "band_gap_eV": 2.03, "magnetic_order_without_4f_moments": "none"}, "notes_on_the_results": {"notes": ["With 2% less and more volume (steps of 0.02 in ln V), and the shape and atoms relaxed, the pressure changes by +1.32 and −1.25 GPa, which is a bulk modulus of 64.1 GPa. Each 1% of volume changes a by 0.46%, b by 0.25% and c by 0.29%.", "The r²SCAN+rVV10 gap changes by −56 meV when squeezed and by +53 meV when stretched, so dE/d ln V is 2.72 eV and dE/dP is −42.3 meV per GPa.", "The gap stays direct, so the least direct gap has nearly the same slope."]}, "run_times": {"this_property": ["Our DFT code, r²SCAN+rVV10 relaxation in a fixed cell, 8 runs (28 atoms, 81 k-points): from 22 s (1 step) to 69 s (5 steps) on 16 vCPUs (AMD EPYC), summing to 5.6 min.", "Our DFT code, r²SCAN+rVV10 single point with band energies, 3 runs (28 atoms, 12 k-points, bands at 21 k-points): 11 to 17 s each on 16 vCPUs (AMD EPYC), summing to 41 s.", "Together these used 1.7 vCPU-hours."]}}